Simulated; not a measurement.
{"formula": "TbPtSn", "space_group": "Pnma", "property": "phonon-limited electrical resistivity", "method": {"name": "Harmonic phonons and their coupling to the electrons by linear response in r²SCAN, without spin–orbit coupling, and then the Boltzmann equation, whose result our own script scales to the converged plasma energy", "program": "our DFT code", "known_error": "In our tests it gave 0.35 to 1.6 times the measured resistivities of 37 compounds, and typically 0.85 times, but no crystal in those tests has 4f moments."}, "notes": ["The mesh of phonons stands for a supercell 12 Å wide. The electrons' smearing of 0.4 eV, with which the phonons were calculated, can hide a weak charge-density wave. For the sums over the Fermi surface, the phonons and their coupling were interpolated onto a much denser mesh.", "The resistivity that is given without an axis is the inverse of the conductivity's mean over directions, the mean free path is a mean too, and the plasma energy a root mean square.", "The mean free path isn't scaled to the converged plasma energy, and its convergence with the mesh for the Fermi surface wasn't checked. With an eighth of the points on the mesh for the Fermi surface, the resistivity comes out within 1%, and the wire's differs by under 1%. The full mesh's density of states is within 3% of the converged one. The phonons' own mesh wasn't refined. At q = (0, 0, 0.5), q = (0, 0.5, 0.5), q = (0.5, 0, 0.5) and q = (0.5, 0.5, 0.5) in the reciprocal axes of the cell that is given, where a distortion would double the primitive cell, the phonons are merely interpolated, so an instability there could be missed.", "The 4f moments of Tb, which would scatter the carriers too, are left out. Spin–orbit coupling is left out, which may matter with Pt.", "In our tests on 20 superconductors, λ in r²SCAN was typically 1.5 times the value inferred from experiment.", "The remaining notes are on the crystal's structure and ground state.", "A real form can lie above another if it is made at high pressure or temperature. DFT can also misrank two forms, as r²SCAN puts rutile above anatase, and hcp Co above bcc.", "Tb is calculated as trivalent, with its 4f electrons held in the core, so their moment and levels are left out. Its PAW file is pslibrary's, regenerated with an added f projector that was set by agreement with VASP.", "The ground state's values with spin–orbit coupling are our DFT code's without it, plus the changes that VASP finds in r²SCAN, since our DFT code can't add it with our PAW files that hold 4f electrons in the core."], "structure": {"cell": {"a": 7.228, "b": 4.545, "c": 7.994}, "sites": [["Tb", "4c", 0.0111, 0.25, 0.1957], ["Pt", "4c", 0.2837, 0.25, 0.9097], ["Sn", "4c", 0.1773, 0.25, 0.5846]], "relaxed_in": "r²SCAN", "starting_structure": "a calculated one from the Materials Project"}, "values": {"resistivity_300K_microohm_cm": 39, "resistivity_by_axis_300K_microohm_cm": {"a": 61, "b": 25, "c": 46}, "resistivity_rise_300K_percent_per_K": 0.34, "resistivity_77K_microohm_cm": 8.1, "resistivity_of_8nm_wire_along_best_of_three_axes_300K_microohm_cm": 37, "current_weighted_mean_free_path_300K_nm": 5.9, "drude_lifetime_300K_fs": 8.8, "electronic_thermal_conductivity_by_wiedemann_franz_300K_W_per_m_K": 19, "plasma_energy_eV": 3.8, "plasma_energy_by_axis_eV": {"a": 3.0, "b": 4.7, "c": 3.4}, "root_mean_square_fermi_speed_1e6_m_per_s": 0.52, "states_of_both_spins_at_fermi_level_per_eV_per_atom": 0.45, "electron_phonon_coupling_lambda": 0.47, "transport_electron_phonon_coupling": 0.48, "phonon_energy_below_which_half_of_the_transport_coupling_lies_meV": 9.4, "phonon_energy_below_which_half_of_the_resistivity_at_77K_lies_meV": 8.9}, "ground_state": {"method": "r²SCAN", "program": "our DFT code", "energy_above_hull_meV_per_atom": 21, "magnetic_order_without_4f_moments": "none"}, "notes_on_the_results": {"notes": ["In μΩ cm, the resistivity is 1207 times the transport coupling, λ_tr, over the square of the plasma energy in eV, times 0.98 for how fully 300 K excites the phonons, and times 0.98 for the rest: the current favours the states that scatter least, and the bands change within kT of the Fermi level. The rise with temperature and the value at 77 K are by Ziman's formula, which at 77 K lay 10 to 80% above the full Boltzmann equation in our tests.", "The wire is a square one along b, the best of three directions at right angles, whose walls scatter every electron diffusely. Wires in other directions may differ: in our two tests on cubic metals, they gave up to 7% more in NiAl, and about twice as much in ReO₃.", "The remaining notes are on the crystal's structure and ground state.", "The crystal lies 21 meV per atom above another structure of this formula, one from the Materials Project in space group P-62m."]}, "run_times": {"this_property": ["Our DFT code, r²SCAN single point, 2 runs (12 atoms): 10 s (54 k-points) and 50 s (320 k-points) on 4 vCPUs (Intel Xeon).", "Our DFT code, r²SCAN relaxation (12 atoms, 144 k-points, 2 steps): 8 s on 16 vCPUs (Intel Xeon).", "Our DFT code, r²SCAN DFPT electron–phonon coupling with its ground state, Boltzmann resistivity and Eliashberg equations (12 atoms, 216 k-points, 8-point q-mesh, 4,096-point fine k- and q-mesh): 80 min on 60 vCPUs (Intel Xeon).", "Together these used 80 vCPU-hours."]}}